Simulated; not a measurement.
{"material": "amorphous SiO₂/largely crystalline HfO₂ with an oxide layer of 50% Ce and 50% Zr", "family": "dipole layers between amorphous silica and largely crystalline hafnia", "design": {"dopant": "Ce", "codopant": "Zr", "share": 50}, "added_cations_1e14_per_cm2": {"Ce": 3.63, "Zr": 3.63}, "method": "Learned potentials made this structure. NEP89 quenched the two films, and PET-MAD relaxed them, and then, with every mass set to 25 u, melted the middle of the stack at 5000 K, held it at 3200 K for 4.5 ps, cooled it to 1400 K in 9 ps and then to 100 K, and relaxed it. r²SCAN at 500 eV (PAW, Γ point, dipole correction) then relaxed it for up to 12 steps, towards 0.12 eV/Å. Atoms tagged 0 stayed where the potentials put them, and those tagged 2 moved as one body. The undoped stacks' and crystalline oxides' values were calculated beforehand in the DFT code, with the same PAW files. A threshold shift is the vacuum step of a blank, which is the same stack with a layer of HfO₂, less this stack's.", "check_against_measurements": "This method missed its check: for six elements, differences between mean shifts were 0.32 V off, where 0.25 was allowed and predicting no change gives 0.44. That supports a large change's direction, and not its size. The other quantities are unchecked. No measured shift was compared for Ce. No measured shift was compared for Zr.", "limits": "There is no silicon channel, gate metal or fixed charge, and the layer was put at the interface by hand. The potentials have no explicit long-range electrostatics. PET-MAD's energies favour large dipoles more than r²SCAN's do, so it probably exaggerates differences between layers. The slab's free faces can set its gap. The melt's height is fixed by an assumed volume for each oxide, which the added thickness mostly repeats.", "note": "This is one small glass. Its step scatters from glass to glass by 0.6 to 1.2 V, depending on the layer, so only the mean of many is a prediction. A state's shares are as the DFT code divides it among the atoms, and another division would give other shares.", "zero_of_the_shifts": "The blank only adds HfO₂ to HfO₂, which should shift nothing, yet its vacuum step lies 0.26 ± 0.05 V from that of the stack with no layer, for an unknown cause. So the zero of these shifts is unsure by about that much, and those from the blank were mostly more negative than the measured ones.", "threshold_shift_of_all_cells_V": {"mean": -0.404, "standard_error": 0.06, "cells": 124, "mean_from_the_stack_with_no_layer": -0.144}, "r2SCAN": {"vacuum_step_hafnia_less_silica_eV": -1.362, "slab_gap_eV": 1.414, "highest_filled_state_shares": {"O": 0.93, "Si": 0.0, "Hf": 0.06, "Zr": 0.0, "Ce": 0.01}, "lowest_empty_state_shares": {"O": 0.02, "Si": 0.0, "Hf": 0.0, "Zr": 0.0, "Ce": 0.97}, "threshold_shift_V": -0.02, "largest_force_left_eV_per_angstrom": 0.112, "dopants": {"Ce": {"effective_coordination_number": 5.11, "oxygen_bond_angstrom": 2.232, "share_of_its_oxygens_on_Si": 0.09, "share_of_its_oxygens_on_Hf": 0.86}, "Zr": {"effective_coordination_number": 5.2, "oxygen_bond_angstrom": 2.071, "share_of_its_oxygens_on_Si": 0.44, "share_of_its_oxygens_on_Hf": 0.31}}, "Si_O_Si_bridges": 43, "oxygens_on_one_Si": 10, "O_O_bonds": 0}, "structure_from_the_learned_potentials": {"cell_angstrom": [10.5, 10.5, 29.0], "elements": "O O O O O O O O Si O Si O O O Si O Si O O Si O Si O O Si Si Si O O O Si O O O Si O Si O O O Si O O O O O O O O Si Si Si Si O Si O O O O Si O O Si O Si O Si O O O Si Si Hf O O Hf Hf O O O O Hf O O O O O Hf O Hf O O O O Hf O O Hf O Hf O Hf O O O O O O Hf O O O O Hf Hf Hf O Hf O O Hf O O O Hf O Hf O O O Hf Hf O O Hf O Hf O O O Hf O Hf O Zr O O O Zr Zr Ce O O O O Ce O O O Ce O Ce O O O O Zr O", "tags": "001010101101101100101000000111100101010101101000101000101111001110101011212122221212212111121121211212122211222212112122112122122122112111121211111111111111111111111111", "positions_angstrom": [[5.346, 7.885, 5.423], [6.791, 5.822, 5.823], [7.387, 10.169, 10.408], [0.037, 2.566, 6.639], [9.594, 4.677, 12.456], [3.437, 4.273, 8.057], [2.525, 2.592, 12.768], [1.665, 0.792, 5.67], [2.711, 9.591, 10.422], [6.956, 2.176, 9.902], [1.586, 2.216, 6.433], [7.2, 5.176, 9.675], [9.67, 9.739, 11.625], [2.336, 8.826, 7.169], [7.809, 0.888, 9.415], [2.03, 2.989, 10.213], [7.77, 0.373, 6.271], [4.191, 5.452, 5.799], [5.344, 4.011, 11.2], [1.474, 7.513, 7.645], [5.416, 1.591, 11.948], [8.383, 5.905, 6.093], [7.542, 0.557, 7.867], [5.347, 9.317, 7.619], [9.937, 8.491, 5.883], [5.214, 8.133, 8.734], [2.143, 9.734, 5.808], [0.623, 0.826, 16.183], [6.432, 7.777, 9.726], [3.945, 8.817, 9.627], [10.489, 0.202, 10.57], [5.153, 6.782, 7.818], [8.458, 3.424, 7.958], [8.609, 2.24, 17.817], [2.932, 2.97, 8.872], [3.064, 0.532, 11.09], [5.375, 6.476, 6.221], [7.531, 8.612, 12.631], [8.534, 5.994, 7.718], [2.28, 8.444, 11.524], [9.028, 3.075, 6.46], [4.836, 7.223, 13.586], [9.834, 4.78, 9.782], [8.937, 9.77, 5.972], [0.729, 6.389, 11.513], [9.098, 7.178, 5.346], [3.725, 9.862, 5.367], [1.899, 6.135, 6.866], [9.445, 0.953, 9.583], [8.52, 4.809, 8.828], [7.187, 6.576, 10.516], [2.922, 4.879, 6.627], [5.168, 9.394, 5.99], [10.449, 7.977, 7.337], [8.041, 9.902, 11.878], [0.84, 8.941, 5.104], [8.757, 6.832, 10.877], [1.21, 9.952, 9.755], [2.476, 9.43, 14.902], [3.035, 3.09, 14.227], [6.382, 10.398, 5.557], [2.355, 1.893, 7.819], [2.072, 6.955, 10.817], [4.359, 2.339, 9.468], [6.148, 1.041, 13.299], [8.192, 1.866, 5.763], [2.131, 1.862, 11.415], [2.261, 3.598, 5.835], [1.754, 7.165, 9.217], [8.988, 4.465, 5.608], [9.837, 5.631, 11.183], [5.518, 2.534, 10.613], [3.723, 2.441, 23.471], [4.474, 9.981, 16.669], [2.434, 4.194, 23.841], [5.016, 4.33, 18.588], [1.057, 4.193, 22.371], [10.435, 9.444, 22.075], [7.715, 5.936, 21.881], [7.71, 9.438, 21.88], [7.684, 0.656, 12.84], [3.72, 9.441, 23.472], [6.734, 5.188, 14.135], [5.188, 5.942, 22.074], [4.874, 7.691, 23.892], [5.941, 2.427, 18.305], [2.461, 9.442, 21.889], [2.617, 5.498, 16.37], [9.502, 8.966, 18.925], [9.704, 4.055, 17.775], [6.33, 2.125, 14.497], [7.679, 7.69, 23.833], [4.846, 4.438, 16.528], [4.318, 4.048, 13.947], [1.057, 7.694, 22.373], [6.75, 9.645, 18.093], [2.429, 0.692, 23.843], [2.38, 9.488, 19.748], [8.88, 4.014, 19.652], [3.725, 5.941, 23.469], [6.464, 4.208, 20.228], [6.308, 4.193, 22.366], [3.255, 1.29, 18.272], [10.12, 7.694, 23.896], [4.876, 4.192, 23.894], [2.431, 7.694, 23.845], [1.923, 6.686, 17.954], [1.19, 4.316, 20.265], [8.968, 9.441, 23.464], [2.465, 5.945, 21.888], [10.438, 2.444, 22.075], [5.184, 9.444, 22.076], [4.386, 6.301, 19.148], [8.97, 2.442, 23.465], [5.172, 0.463, 18.363], [2.57, 0.408, 16.345], [4.871, 0.693, 23.896], [2.242, 2.676, 19.585], [7.678, 0.694, 23.829], [10.118, 0.692, 23.893], [0.169, 7.663, 17.912], [3.785, 3.888, 20.148], [7.681, 4.195, 23.842], [6.92, 7.667, 20.11], [6.301, 0.693, 22.364], [7.712, 2.45, 21.881], [7.805, 9.538, 19.795], [10.44, 5.944, 22.08], [10.122, 4.191, 23.895], [1.412, 0.744, 20.189], [1.055, 0.693, 22.371], [8.97, 5.94, 23.467], [0.649, 2.695, 18.249], [9.192, 6.905, 14.2], [6.304, 7.693, 22.363], [1.474, 7.69, 20.196], [2.52, 5.784, 19.72], [3.926, 7.127, 16.315], [6.662, 5.67, 18.085], [2.463, 2.439, 21.889], [7.802, 5.792, 19.734], [5.185, 2.444, 22.076], [7.617, 2.388, 19.642], [6.35, 0.653, 20.203], [4.747, 5.394, 12.469], [4.273, 9.362, 19.311], [3.287, 1.842, 15.21], [1.456, 6.68, 14.676], [6.449, 3.832, 15.452], [7.096, 7.177, 13.909], [10.183, 0.667, 18.039], [3.303, 6.02, 11.207], [8.898, 0.797, 19.907], [9.4, 6.183, 18.52], [0.432, 5.211, 16.599], [10.14, 4.991, 14.533], [2.824, 4.332, 18.041], [0.633, 1.296, 11.57], [1.519, 9.519, 17.951], [0.529, 8.401, 14.275], [1.935, 4.078, 14.908], [5.486, 7.66, 17.74], [8.547, 4.137, 16.007], [5.313, 10.25, 13.815], [10.24, 8.461, 16.173], [6.468, 6.342, 11.914], [4.47, 8.743, 14.805], [6.369, 8.033, 15.597]]}, "structure_after_r2SCAN": {"cell_angstrom": [10.5, 10.5, 29.0], "elements": "O O O O O O O O Si O Si O O O Si O Si O O Si O Si O O Si Si Si O O O Si O O O Si O Si O O O Si O O O O O O O O Si Si Si Si O Si O O O O Si O O Si O Si O Si O O O Si Si Hf O O Hf Hf O O O O Hf O O O O O Hf O Hf O O O O Hf O O Hf O Hf O Hf O O O O O O Hf O O O O Hf Hf Hf O Hf O O Hf O O O Hf O Hf O O O Hf Hf O O Hf O Hf O O O Hf O Hf O Zr O O O Zr Zr Ce O O O O Ce O O O Ce O Ce O O O O Zr O", "tags": "001010101101101100101000000111100101010101101000101000101111001110101011212122221212212111121121211212122211222212112122112122122122112111121211111111111111111111111111", "positions_angstrom": [[5.346, 7.885, 5.423], [6.791, 5.822, 5.823], [7.31, 10.192, 10.44], [0.037, 2.566, 6.639], [9.4, 4.651, 12.324], [3.437, 4.273, 8.057], [2.483, 2.5, 12.698], [1.665, 0.792, 5.67], [2.664, 9.537, 10.375], [6.943, 2.189, 9.897], [1.586, 2.216, 6.433], [7.211, 5.17, 9.698], [9.575, 9.765, 11.673], [2.336, 8.826, 7.169], [7.768, 0.882, 9.418], [1.994, 2.975, 10.183], [7.77, 0.373, 6.271], [4.191, 5.452, 5.799], [5.336, 4.023, 11.165], [1.474, 7.513, 7.645], [5.333, 1.601, 11.91], [8.383, 5.905, 6.093], [7.542, 0.557, 7.867], [5.347, 9.317, 7.619], [9.937, 8.491, 5.883], [5.214, 8.133, 8.734], [2.143, 9.734, 5.808], [0.1, 0.912, 15.97], [6.451, 7.804, 9.697], [3.918, 8.78, 9.596], [10.427, 0.155, 10.571], [5.153, 6.782, 7.818], [8.458, 3.424, 7.958], [8.018, 2.344, 17.624], [2.932, 2.97, 8.872], [3.018, 0.496, 10.988], [5.375, 6.476, 6.221], [7.507, 8.664, 12.73], [8.534, 5.994, 7.718], [2.281, 8.404, 11.5], [9.028, 3.075, 6.46], [4.551, 7.27, 13.428], [9.858, 4.845, 9.739], [8.937, 9.77, 5.972], [0.636, 6.437, 11.546], [9.098, 7.178, 5.346], [3.725, 9.862, 5.367], [1.899, 6.135, 6.866], [9.397, 0.914, 9.588], [8.52, 4.809, 8.828], [7.144, 6.586, 10.51], [2.922, 4.879, 6.627], [5.168, 9.394, 5.99], [10.449, 7.977, 7.337], [7.939, 9.951, 11.92], [0.84, 8.941, 5.104], [8.702, 6.884, 10.878], [1.125, 9.869, 9.763], [1.987, 9.464, 14.657], [2.816, 3.081, 14.157], [6.382, 10.398, 5.557], [2.355, 1.893, 7.819], [2.003, 6.923, 10.819], [4.348, 2.334, 9.451], [5.974, 1.047, 13.297], [8.192, 1.866, 5.763], [2.085, 1.812, 11.339], [2.261, 3.598, 5.835], [1.706, 7.155, 9.221], [8.988, 4.465, 5.608], [9.772, 5.671, 11.143], [5.496, 2.54, 10.591], [3.056, 2.548, 23.234], [3.941, 9.998, 16.466], [1.767, 4.301, 23.604], [4.404, 4.42, 18.417], [0.39, 4.3, 22.135], [9.768, 9.55, 21.838], [7.048, 6.043, 21.644], [7.042, 9.545, 21.643], [7.544, 0.689, 12.894], [3.052, 9.548, 23.235], [6.32, 5.249, 14.07], [4.521, 6.049, 21.837], [4.206, 7.798, 23.656], [5.348, 2.543, 18.023], [1.794, 9.548, 21.652], [2.174, 5.534, 16.174], [8.909, 9.08, 18.743], [9.145, 4.128, 17.634], [6.089, 2.125, 14.511], [7.012, 7.797, 23.596], [4.236, 4.616, 16.35], [4.179, 3.938, 13.891], [0.389, 7.801, 22.136], [6.195, 9.774, 17.87], [1.761, 0.798, 23.606], [1.834, 9.639, 19.528], [8.266, 4.105, 19.494], [3.058, 6.048, 23.232], [5.842, 4.313, 20.006], [5.641, 4.3, 22.13], [2.65, 1.265, 18.159], [9.453, 7.801, 23.66], [4.208, 4.299, 23.657], [1.764, 7.801, 23.608], [1.301, 6.668, 17.708], [0.547, 4.41, 20.015], [8.301, 9.548, 23.227], [1.798, 6.052, 21.651], [9.77, 2.55, 21.838], [4.517, 9.55, 21.84], [3.765, 6.387, 18.897], [8.303, 2.549, 23.228], [4.598, 0.558, 18.121], [1.999, 0.374, 16.144], [4.204, 0.799, 23.659], [1.642, 2.756, 19.391], [7.011, 0.801, 23.592], [9.451, 0.799, 23.656], [-0.366, 7.787, 17.812], [3.16, 4.034, 20.0], [7.014, 4.301, 23.605], [6.318, 7.759, 19.841], [5.634, 0.8, 22.127], [7.045, 2.557, 21.644], [7.204, 9.645, 19.579], [9.773, 6.051, 21.843], [9.455, 4.298, 23.658], [0.765, 0.828, 19.976], [0.388, 0.8, 22.134], [8.302, 6.047, 23.23], [0.043, 2.71, 18.103], [8.802, 6.772, 14.146], [5.637, 7.8, 22.126], [0.855, 7.824, 19.91], [1.907, 5.851, 19.508], [3.395, 7.259, 16.091], [6.092, 5.732, 17.864], [1.796, 2.546, 21.652], [7.219, 5.883, 19.503], [4.518, 2.55, 21.839], [7.007, 2.487, 19.426], [5.705, 0.777, 19.967], [4.653, 5.347, 12.432], [3.725, 9.421, 19.087], [2.9, 1.878, 15.218], [0.986, 6.653, 14.636], [5.934, 3.888, 15.392], [6.759, 7.234, 13.889], [9.575, 0.752, 17.809], [3.177, 5.913, 11.18], [8.27, 0.901, 19.698], [8.859, 6.248, 18.284], [0.033, 4.936, 16.397], [9.764, 4.835, 14.425], [2.27, 4.321, 17.868], [0.59, 1.259, 11.536], [0.963, 9.589, 17.732], [-0.004, 8.329, 14.123], [1.705, 4.16, 14.63], [4.918, 7.765, 17.567], [8.04, 4.24, 15.875], [5.086, 10.261, 13.732], [9.707, 8.497, 16.024], [6.339, 6.413, 11.873], [4.026, 8.792, 14.603], [5.903, 8.072, 15.518]]}, "run_times": ["melt and quench of 2 cells with the learned potential PET-MAD, 64 runs (168 atoms): 3,961 to 6,236 s each on 4 vCPUs (AMD EPYC, Intel Xeon).", "r²SCAN relaxation, 126 runs (168 atoms): 419 to 7,261 s each on 16 vCPUs (AMD EPYC, Intel Xeon).", "HSE06 single point, 4 runs (168 atoms): 572 to 2,660 s each on 16 vCPUs (AMD EPYC, Intel Xeon).", "r²SCAN relaxation, with no result as it passed its time limit: 21,604 s on 16 vCPUs (AMD EPYC)."]}